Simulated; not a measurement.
{"formula": "Y3Ag3SbS8", "space_group": "R-3m", "property": "relaxed structure and formation energy", "method": {"name": "r²SCAN", "program": "dft", "known_error": "On compounds other than oxides and halides in our tests, it missed measured formation enthalpies by 0.06 eV per atom and volumes by 1.6% on average. Its competing phases and elements may have used any of our builds. Put on one zero, their energies agreed within 0.13 meV per atom in nine of ten, but about one magnetic run in fifty ended in another state."}, "notes": ["A learned potential took the relaxation's first steps, and DFT finished it. No distortion of lower symmetry was looked for, except any that an order of spins or orbitals brings, so the crystal may be unstable against one.", "The values with spin–orbit coupling rest on a further run, with no atom moved. All the others leave it out.", "The hull is built from a list of measured and predicted phases of these elements, in the same method. Most of those were relaxed by a learned potential and then loosely by DFT, which in a few left the potential's cell as it was.", "In our tests the cohesive energies of 22 transition metals missed by 0.4 eV per atom on average, and a compound carries its elements' errors in proportion.", "The states at the Fermi level are averaged over about 0.1 eV.", "A label such as S1 counts that element's sites, in the structure's order.", "Our list of phases has no other structure of this formula, so none was compared."], "values": {"formation_energy_eV_per_atom": -1.251, "energy_above_hull_meV_per_atom": 56, "cohesive_energy_eV_per_atom": 4.39, "band_gap_eV": 0.0, "states_at_fermi_level_per_eV_per_atom": 0.16, "unenhanced_sommerfeld_coefficient_mJ_per_K2_per_mol_of_atoms": 0.38, "density_g_per_cm3": 4.73, "volume_Å3_per_atom": 22.66, "magnetic_order": "none", "formation_energy_with_spin_orbit_eV_per_atom": -1.248, "band_gap_with_spin_orbit_eV": 0.0, "states_at_fermi_level_with_spin_orbit_per_eV_per_atom": 0.16, "dimensions_of_bonding": 3, "is_polar": false, "nearest_neighbours_Å": {"Sb–S": 2.64, "Y–S": 2.73, "Ag–S": 2.79}, "neighbours": {"Ag": "6 S (4 at 2.79 and 2 at 2.81 Å) [AgS₆ octahedron, angles 86 to 94°]", "Y": "6 S (2 at 2.73 and 4 at 2.76 Å) [YS₆ octahedron, angles 83 to 97°]", "Sb": "6 S at 2.64 Å [SbS₆ octahedron]", "S1": "3 Y at 2.73 Å and 3 Ag at 2.81 Å", "S2": "1 Sb at 2.64 Å, 2 Y at 2.76 Å and 2 Ag at 2.79 Å"}, "shortest_distances_of_other_pairs_Å": {"Ag–Y": 3.87, "Ag–Sb": 3.87, "Ag–Ag": 3.96, "Y–Y": 3.96, "Y–Sb": 3.96}, "lowest_mixture_of_other_formulas": [{"formula": "YAgS2", "space_group": "Pnma", "share_of_atoms": 0.533, "formation_energy_eV_per_atom": -1.566, "structure_is_by_analogy": true}, {"formula": "AgSbS2", "space_group": "C2/c", "share_of_atoms": 0.267, "formation_energy_eV_per_atom": -0.264, "structure_is_from": "the Materials Project"}, {"formula": "Y2S3", "space_group": "Ia-3", "share_of_atoms": 0.167, "formation_energy_eV_per_atom": -2.408, "structure_is_by_analogy": true}, {"formula": "S", "share_of_atoms": 0.033}], "energy_above_that_mixture_meV_per_atom": 56}, "structure": {"cell": {"a": 7.927, "c": 18.736}, "sites": [["Ag", "9d", 0.5, 0, 0.5], ["Y", "9e", 0.5, 0, 0], ["Sb", "3a", 0, 0, 0], ["S", "6c", 0, 0, 0.2542], ["S", "18h", 0.1596, 0.8404, 0.0782]], "relaxed_in": "r²SCAN", "before_relaxation": {"source": "a calculated one from the Alexandria database", "space_group": "R-3m", "cell": {"a": 7.957, "c": 18.837}, "sites": [["Ag", "9d", 0.5, 0, 0.5], ["Y", "9e", 0.5, 0, 0], ["Sb", "3a", 0, 0, 0], ["S", "6c", 0, 0, 0.2542], ["S", "18h", 0.1597, 0.8403, 0.078]]}}, "notes_on_the_results": {"notes": ["Through its 6 S, Ag shares edges with 4 Ag, 4 Y and 2 Sb, and corners with 6 Y. Through its 6 S, Y shares edges with 4 Ag, 4 Y and 2 Sb, and corners with 6 Ag. Through its 6 S, Sb shares edges with 6 Ag and 6 Y.", "The formation energy is relative to fcc Ag, hcp Y (ferromagnetic in r²SCAN, unlike the real metal; the moments lower that metal by about 40 meV per Y atom), rhombohedral Sb and orthorhombic S₈.", "The Y₂S₃ in the mixture lies 9 meV per atom below a measured form, which is in space group P2_1/m (COD 4030479).", "No lower state came from starting with parallel spins. The first, coarse run had moments, which died in the relaxation.", "Its Fermi level lies about 0.3 eV below a gap of about 1.8 eV, with 1 hole between them for every 15 atoms."]}, "run_times": {"relaxation_and_ground_state": ["The learned potential PET-MAD, first guess at the structure, which DFT may not use (15 atoms): 19 s on 4 vCPUs (AMD EPYC).", "r²SCAN single point, 4 runs (15 atoms): from 10 s (98 k-points, light settings) to 20 s (98 k-points, spin-polarised, light settings) on 4 vCPUs (AMD EPYC), summing to 60 s.", "r²SCAN single point (15 atoms, 7×7×7 k-mesh): 8 s on 16 vCPUs (AMD EPYC).", "r²SCAN relaxation, 2 runs (15 atoms, 5×5×5 k-mesh, spin-polarised, 5 steps): 17 to 18 s each on 16 vCPUs (AMD EPYC).", "r²SCAN single point with band energies (15 atoms, 5×5×5 k-mesh, bands at 91 k-points): 13 s on 16 vCPUs (AMD EPYC).", "r²SCAN single point with density of states (15 atoms, 4×4×4 k-mesh, 8×8×8 k-mesh for the density of states): 11 s on 16 vCPUs (AMD EPYC).", "r²SCAN+SOC single point with density of states (15 atoms, 4×4×4 k-mesh, 8×8×8 k-mesh for the density of states): 25 s on 16 vCPUs (AMD EPYC).", "Together these used 30 vCPU-minutes."]}}